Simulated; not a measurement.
{"formula": "ScGa3N4", "space_group": "Cm", "property": "point defect", "of": {"defect": "Sc on Ga's site", "site": ["Ga", "2a", 0.7493, 0, 0.4161]}, "method": {"name": "r²SCAN supercell at one k-point, searched from several starting structures in PBEsol, corrected for its size, and set against HSE06's band edges", "program": "VASP 6.6.1, with our DFT code for the band edges and the permittivity, and pydefect 0.10.1 for the correction", "known_error": "This sort of defect wasn't checked systematically, but donors' levels deeper than 0.1 eV were 0.4 eV from measured ones on average, and anion vacancies' 0.6 eV; formation energies were 0.5 eV off for Schottky and Frenkel pairs, nearly all in halides, and a like calculation of neutral oxygen vacancies was 0.8 eV off."}, "notes": ["Where Sc has a partly filled d or f shell, its levels are less sure, since r²SCAN misplaces such a shell.", "An electron that might trap itself beside it wasn't sought. Only the nearest neighbours are listed, so longer bonds may be left out. An element's sites are numbered in the order in which the structure lists them.", "The remaining notes are on the crystal's structure and ground state.", "The gap in r²SCAN is typically 20 to 30% too narrow, by our tests."], "caution": "Some of these results are doubtful; see the notes after them.", "structure": {"cell": {"a": 11.922, "b": 3.263, "c": 5.664, "beta": 118.33}, "sites": [["Sc", "2a", 0, 0, 0], ["Ga", "2a", 0.2433, 0, 0.9038], ["Ga", "2a", 0.4974, 0, 0.4916], ["Ga", "2a", 0.7493, 0, 0.4161], ["N", "2a", 0.057, 0, 0.7067], ["N", "2a", 0.3067, 0, 0.3015], ["N", "2a", 0.5645, 0, 0.242], ["N", "2a", 0.8014, 0, 0.8011]], "relaxed_in": "r²SCAN", "starting_structure": "an ordered model of a disordered alloy, made by putting other elements into a structure from the Materials Project or the Crystallography Open Database and relaxing it with the learned potential PET-OMat"}, "values": {"stable_charges": null, "transition_levels": null, "formation_energy_with_fermi_level_at_valence_band_top_eV": null, "formation_energy_with_fermi_level_in_mid_gap_eV": null}, "ground_state": {"method": "r²SCAN", "program": "our DFT code", "energy_above_hull_meV_per_atom": 135, "magnetic_order": "none"}, "notes_on_the_results": {"notes": ["Charges from +2 to −2 were calculated, in a supercell of 72 atoms whose images lie 9.8 Å apart. There, at one mean-value k-point, away from Γ, VASP relaxed 67 defect structures with PBEsol, and then, with r²SCAN, the best at each charge that the defect held. A relaxation stops, often at its first step in the second functional, once it is predicted to gain under 4 meV more in the first or 8 meV in the second, and that gain is counted. One that runs out of steps may have up to 50 meV left. The size correction (after Kumagai and Oba) uses a static permittivity of 10.5 to 11.8 by axis. Each of three sites of Ga had its own search through the charges. The numbers here are for the site Ga3, on which the defect costs least in PBEsol at a charge of 0.", "The band edges are HSE06's, by our DFT code, 3.4 eV apart. Aligned by the mean electrostatic potential, HSE06's valence-band top lies 0.54 eV below r²SCAN's, and its conduction-band bottom 0.28 eV above r²SCAN's, whose gap is 2.57 eV with the supercell's settings. Unless it is said below, a deep level stays put while those edges move, so its depth changes by that edge's shift.", "The defect's levels aren't settled, since the search for a trapped hole found only one that has at most a quarter of its orbital on any one atom, and whose depth this method can't give.", "What follows is what came out all the same, and none of it is settled. The states that are counted give no level in the gap.", "At a charge of 0, it has 4 N at 2.07 to 2.11 Å, where Ga had 4 N at 1.94 to 1.99 Å.", "Formation energy, not settled: 0.70 eV with the Fermi level in mid-gap (0.70 eV at the valence-band top and 0.70 eV at the conduction-band bottom), under the conditions of growth that favour the defect most, with chemical potentials, counted from the elements at 0 K, of −3.05 eV for Sc and 0.00 eV for Ga, in equilibrium with solid ScN from the Materials Project. These energies put the crystal 135 meV per atom above its competing phases of other formulas, so it is taken as level with them, which narrows the chemical potentials' range or fixes them.", "The levels on the other sites are only for information, and are from r²SCAN's energies, counted from HSE06's valence-band top. On Ga1 it costs 0.02 eV more in mid-gap, and has no level in the gap. On Ga2 it costs 0.06 eV more in mid-gap, and has no level in the gap.", "These further numbers aren't settled. At a charge of +1 the search for a trapped hole found one that is bound by 0.03 eV, but only 18% of it lies on its leading atom. The distortion that traps the hole costs 0.30 eV, so that its light would peak at 3.06 eV."]}, "run_times": {"this_property": ["Our DFT code, r²SCAN single point (8 atoms, 96 k-points): 5 s on 4 vCPUs (Intel Xeon 6975P-C).", "Our DFT code, HSE06 single point with band energies (8 atoms, 108 k-points, bands at 4 k-points): 42 s on 16 vCPUs (AMD EPYC).", "Our DFT code, r²SCAN single point with band energies (8 atoms, 225 k-points, bands at 4 k-points): 8 s on 4 vCPUs (AMD EPYC 9R45).", "Our DFT code, r²SCAN DFPT Γ-point phonons, permittivity and Born charges with their ground state (8 atoms, 160 k-points, further k-points of its own for the field's response): 17 s on 16 vCPUs (AMD EPYC).", "pydefect, finite-size charge corrections, 79 runs: 2 to 5 s each on 4 vCPUs, summing to 3.1 min.", "Its runs, timed or not, include those on the perfect crystal, and any on an element, but not those behind its hull of competing phases."]}}